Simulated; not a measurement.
{"formula": "Y2HfN3", "space_group": "P-3m1", "property": "relaxed structure and formation energy", "method": {"name": "r²SCAN", "program": "dft", "known_error": "On compounds other than oxides and halides in our tests, it missed measured formation enthalpies by 0.06 eV per atom and volumes by 1.6% on average. Its competing phases and elements may have used any of our builds. Put on one zero, their energies agreed within 0.13 meV per atom in nine of ten, but about one magnetic run in fifty ended in another state."}, "notes": ["A learned potential took the relaxation's first steps, and DFT finished it. No distortion of lower symmetry was looked for, except any that an order of spins or orbitals brings, so the crystal may be unstable against one.", "The values with spin–orbit coupling rest on a further run, with no atom moved. All the others leave it out.", "The hull is built from a list of measured and predicted phases of these elements, in the same method. Most of those were relaxed by a learned potential and then loosely by DFT, which in a few left the potential's cell as it was.", "In our tests the cohesive energies of 22 transition metals missed by 0.4 eV per atom on average, and a compound carries its elements' errors in proportion.", "The states at the Fermi level are averaged over about 0.1 eV.", "A label such as N1 counts that element's sites, in the structure's order.", "The formation energy is relative to hcp Y (ferromagnetic in r²SCAN, unlike the real metal; the moments lower that metal by about 40 meV per Y atom), hcp Hf and N₂ molecules.", "Our list of phases has no other structure of this formula, so none was compared."], "values": {"formation_energy_eV_per_atom": -1.971, "energy_above_hull_meV_per_atom": 9, "cohesive_energy_eV_per_atom": 6.8, "band_gap_eV": 0.0, "states_at_fermi_level_per_eV_per_atom": 0.18, "unenhanced_sommerfeld_coefficient_mJ_per_K2_per_mol_of_atoms": 0.43, "density_g_per_cm3": 8.22, "volume_Å3_per_atom": 13.42, "magnetic_order": "none", "formation_energy_with_spin_orbit_eV_per_atom": -1.968, "band_gap_with_spin_orbit_eV": 0.0, "states_at_fermi_level_with_spin_orbit_per_eV_per_atom": 0.18, "dimensions_of_bonding": 3, "is_polar": false, "nearest_neighbours_Å": {"Hf–N": 2.28, "Y–N": 2.39}, "neighbours": {"Y": "6 N (3 at 2.39 and 3 at 2.46 Å), 9 Y (6 at 3.35 and 3 at 3.41 Å) and 3 Hf at 3.36 Å [YN₆ octahedron, angles 86 to 93°]", "Hf": "6 N at 2.28 Å, 6 Hf at 3.35 Å and 6 Y at 3.36 Å [HfN₆ octahedron, angles 86 to 94°]", "N1": "6 Y at 2.39 Å", "N2": "3 Hf at 2.28 Å and 3 Y at 2.46 Å"}, "lowest_mixture_of_other_formulas": [{"formula": "YHfN2", "space_group": "R-3m", "share_of_atoms": 0.5, "formation_energy_eV_per_atom": -1.979, "structure_is_from": "Alexandria"}, {"formula": "Y5HfN6", "space_group": "C2/m", "share_of_atoms": 0.5, "formation_energy_eV_per_atom": -1.98, "structure_is_from": "Alexandria"}], "energy_above_that_mixture_meV_per_atom": 9}, "structure": {"cell": {"a": 3.346, "c": 8.304}, "sites": [["Y", "2d", "1/3", "2/3", 0.3306], ["Hf", "1a", 0, 0, 0], ["N", "1b", 0, 0, 0.5], ["N", "2d", "1/3", "2/3", 0.8531]], "relaxed_in": "r²SCAN", "before_relaxation": {"source": "a calculated one from the Open Quantum Materials Database", "space_group": "P-3m1", "cell": {"a": 3.346, "c": 8.3}, "sites": [["Y", "2d", "1/3", "2/3", 0.331], ["Hf", "1a", 0, 0, 0], ["N", "1b", 0, 0, 0.5], ["N", "2d", "1/3", "2/3", 0.8532]]}}, "notes_on_the_results": {"notes": ["Through its 6 N, Y shares edges with 9 Y and 3 Hf, and corners with 3 Y (Y–N–Y 180°) and 3 Hf. Through its 6 N, Hf shares edges with 6 Y and 6 Hf, and corners with 6 Y.", "The relaxed crystal is itself among the listed phases, one from OQMD.", "No lower state came from starting with parallel spins."]}, "run_times": {"relaxation_and_ground_state": ["The learned potential PET-MAD, first guess at the structure, which DFT may not use (6 atoms): 11 s on 4 vCPUs (AMD EPYC).", "r²SCAN single point, 5 runs (6 atoms): from 6 s (144 k-points, spin-polarised) to 10 s (1,125 k-points) on 4 vCPUs (AMD EPYC), summing to 38 s.", "r²SCAN relaxation (6 atoms, 605 k-points, 5 steps): 11 s on 4 vCPUs (AMD EPYC).", "r²SCAN single point with band energies (6 atoms, 576 k-points, bands at 323 k-points): 12 s on 4 vCPUs (AMD EPYC).", "r²SCAN single point with density of states (6 atoms, 243 k-points, 1,944-point k-mesh for the density of states): 10 s on 4 vCPUs (AMD EPYC).", "r²SCAN+SOC single point with density of states (6 atoms, 243 k-points, 1,944-point k-mesh for the density of states): 7 s on 16 vCPUs (AMD EPYC).", "Together these used 7.3 vCPU-minutes."]}}